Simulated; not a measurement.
{"formula": "Y2PtSe", "space_group": "R-3m", "property": "relaxed structure and formation energy", "method": {"name": "r²SCAN", "program": "our DFT code", "known_error": "On compounds other than oxides and halides in our tests, it missed measured formation enthalpies by 0.06 eV per atom and volumes by 1.6% on average. Its competing phases and elements may have used any of our builds. Put on one zero, their energies agreed within 0.13 meV per atom in nine of ten, but about one magnetic run in fifty ended in another state."}, "notes": ["A learned potential took the relaxation's first steps, and DFT finished it. No distortion of lower symmetry was looked for, except any that an order of spins or orbitals brings, so the crystal may be unstable against one.", "The values with spin–orbit coupling rest on a further run, with no atom moved. All the others leave it out. In our tests on six compounds, our DFT code and VASP differed by 0.01 eV per atom on average in the coupling's effect on the formation energy.", "The hull is built from a list of measured and predicted phases of these elements, in the same method. Most of those were relaxed by a learned potential and then loosely by DFT, which in a few left the potential's cell as it was.", "In our tests the cohesive energies of 22 transition metals missed by 0.4 eV per atom on average, and a compound carries its elements' errors in proportion.", "The states at the Fermi level are averaged over about 0.1 eV.", "The formation energy is relative to hcp Y (ferromagnetic in r²SCAN, unlike the real metal; the moments lower that metal by about 40 meV per Y atom), fcc Pt and trigonal Se."], "values": {"formation_energy_eV_per_atom": -1.648, "energy_above_hull_meV_per_atom": 65, "cohesive_energy_eV_per_atom": 5.76, "band_gap_eV": 0.0, "states_at_fermi_level_per_eV_per_atom": 0.71, "unenhanced_sommerfeld_coefficient_mJ_per_K2_per_mol_of_atoms": 1.67, "density_g_per_cm3": 7.65, "volume_Å3_per_atom": 24.51, "magnetic_order": "none", "formation_energy_with_spin_orbit_eV_per_atom": -1.637, "band_gap_with_spin_orbit_eV": 0.0, "states_at_fermi_level_with_spin_orbit_per_eV_per_atom": 0.57, "dimensions_of_bonding": 3, "is_polar": false, "nearest_neighbours_Å": {"Y–Pt": 2.83, "Y–Se": 2.99}, "neighbours": {"Y": "3 Pt at 2.83 Å and 3 Se at 2.99 Å", "Pt": "6 Y at 2.83 Å [octahedron]", "Se": "6 Y at 2.99 Å [SeY₆ octahedron, angles 84 to 96°]"}, "shortest_distances_of_other_pairs_Å": {"Y–Y": 3.99}, "lowest_mixture_of_other_formulas": [{"formula": "Y6PtSe5", "space_group": "C2/m", "share_of_atoms": 0.6, "formation_energy_eV_per_atom": -1.953, "structure_is_from": "Alexandria"}, {"formula": "YPt", "space_group": "Pnma", "share_of_atoms": 0.4, "formation_energy_eV_per_atom": -1.351, "structure_is_from": "the Materials Project"}], "energy_above_that_mixture_meV_per_atom": 65}, "structure": {"cell": {"a": 4.016, "c": 21.06}, "sites": [["Y", "6c", 0, 0, 0.2563], ["Pt", "3a", 0, 0, 0], ["Se", "3b", 0, 0, 0.5]], "relaxed_in": "r²SCAN", "before_relaxation": {"source": "a calculated one from the Alexandria database", "space_group": "R-3m", "cell": {"a": 4.027, "c": 21.219}, "sites": [["Y", "6c", 0, 0, 0.2559], ["Pt", "3a", 0, 0, 0], ["Se", "3b", 0, 0, 0.5]]}}, "notes_on_the_results": {"notes": ["Through its 3 Se, Y shares edges with 3 Y, and corners with 9 Y (Y–Se–Y 84 to 180°). That count leaves out Pt.", "Another structure of this formula, one from Alexandria in space group Cmcm, lies 42 meV per atom below the crystal. That structure has a formation energy of −1.690 eV per atom and 23.4 Å³ per atom, and is listed with 8 atoms in its primitive cell. On its own mesh of k-points, that structure's gap is zero in r²SCAN.", "No lower state came from starting with parallel or opposed spins. The first, coarse run had moments, which died in the relaxation."]}, "run_times": {"relaxation_and_ground_state": ["The learned potential PET-MAD, first guess at the structure, which DFT may not use (4 atoms): 20 s on 4 vCPUs (AMD EPYC).", "Our DFT code, r²SCAN single point, 8 runs: from 4 s (4 atoms, 392 k-points, light settings) to 14 s (8 atoms, 196 k-points, spin-polarised, light settings) on 4 vCPUs, summing to 74 s.", "Our DFT code, r²SCAN single point, 2 runs (8 atoms, 196 k-points, spin-polarised, light settings): 9 to 15 s each on 16 vCPUs.", "Our DFT code, r²SCAN relaxation, 2 runs (4 atoms, 400 k-points, spin-polarised, 5 steps): 25 to 26 s each on 4 vCPUs (Intel Xeon).", "Our DFT code, r²SCAN relaxation (4 atoms, 2,704 k-points, 5 steps): 7 s on 16 vCPUs (AMD EPYC).", "Our DFT code, r²SCAN single point with band energies (4 atoms, 500 k-points, bands at 213 k-points): 13 s on 4 vCPUs (Intel Xeon).", "Our DFT code, r²SCAN single point with density of states (4 atoms, 1,372 k-points): 18 s on 4 vCPUs (Intel Xeon).", "Our DFT code, r²SCAN+SOC single point with density of states (4 atoms, 1,372 k-points): 9 s on 16 vCPUs (AMD EPYC).", "Together these used 22 vCPU-minutes."]}}